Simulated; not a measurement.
{"material": "amorphous SiO₂/largely crystalline HfO₂ with an oxide layer of 75% La and 25% Lu", "family": "dipole layers between amorphous silica and largely crystalline hafnia", "design": {"dopant": "Lu", "codopant": "La", "share": 75}, "added_cations_1e14_per_cm2": {"La": 5.44, "Lu": 1.81}, "method": "Learned potentials made this structure. NEP89 quenched the two films, and PET-MAD relaxed them, and then, with every mass set to 25 u, melted the middle of the stack at 5000 K, held it at 3200 K for 4.5 ps, cooled it to 1400 K in 9 ps and then to 100 K, and relaxed it. r²SCAN at 500 eV (PAW, Γ point, dipole correction) then relaxed it for up to 12 steps, towards 0.12 eV/Å. Atoms tagged 0 stayed where the potentials put them, and those tagged 2 moved as one body. The undoped stacks' and crystalline oxides' values were calculated beforehand in the DFT code, with the same PAW files. A threshold shift is the vacuum step of a blank, which is the same stack with a layer of HfO₂, less this stack's.", "check_against_measurements": "This method missed its check: for six elements, differences between mean shifts were 0.32 V off, where 0.25 was allowed and predicting no change gives 0.44. That supports a large change's direction, and not its size. The other quantities are unchecked. No measured shift was compared for Lu.", "limits": "There is no silicon channel, gate metal or fixed charge, and the layer was put at the interface by hand. The potentials have no explicit long-range electrostatics. PET-MAD's energies favour large dipoles more than r²SCAN's do, so it probably exaggerates differences between layers. The slab's free faces can set its gap. The melt's height is fixed by an assumed volume for each oxide, which the added thickness mostly repeats.", "note": "This is one small glass. Its step scatters from glass to glass by 0.6 to 1.2 V, depending on the layer, so only the mean of many is a prediction. A state's shares are as the DFT code divides it among the atoms, and another division would give other shares.", "zero_of_the_shifts": "The blank only adds HfO₂ to HfO₂, which should shift nothing, yet its vacuum step lies 0.26 ± 0.05 V from that of the stack with no layer, for an unknown cause. So the zero of these shifts is unsure by about that much, and those from the blank were mostly more negative than the measured ones.", "threshold_shift_of_all_cells_V": {"mean": -0.518, "standard_error": 0.065, "cells": 128, "mean_from_the_stack_with_no_layer": -0.254}, "r2SCAN": {"vacuum_step_hafnia_less_silica_eV": -1.877, "slab_gap_eV": 4.28, "highest_filled_state_shares": {"O": 0.93, "Si": 0.03, "Hf": 0.0, "La": 0.03, "Lu": 0.0}, "lowest_empty_state_shares": {"O": 0.4, "Si": 0.0, "Hf": 0.59, "La": 0.01, "Lu": 0.0}, "threshold_shift_V": 0.415, "largest_force_left_eV_per_angstrom": 0.118, "dopants": {"La": {"effective_coordination_number": 5.81, "oxygen_bond_angstrom": 2.459, "share_of_its_oxygens_on_Si": 0.5, "share_of_its_oxygens_on_Hf": 0.69}, "Lu": {"effective_coordination_number": 5.36, "oxygen_bond_angstrom": 2.196, "share_of_its_oxygens_on_Si": 0.7, "share_of_its_oxygens_on_Hf": 0.5}}, "Si_O_Si_bridges": 38, "oxygens_on_one_Si": 20, "O_O_bonds": 0}, "structure_from_the_learned_potentials": {"cell_angstrom": [10.5, 10.5, 29.0], "elements": "O Si O O O O O O O O O O O Si Si Si O O Si Si O O O O Si Si O Si Si O Si O Si O O O O Si O Si Si O O O Si O O O O O Si O O O O O O O Si O Si O Si O O Si Si Si Si O O O Hf O O Hf Hf O O O O O O O O O O O O Hf O O O Hf O Hf O O O O O O Hf O Hf O O Hf Hf Hf O O Hf O O O Hf Hf O O O O Hf O Hf Hf O Hf O Hf O Hf O O Hf Hf O O O Hf O O O Hf O La La O Lu La Lu O O O O La O O O O O La La O", "tags": "01100111000100001100110111110001100100111000001010010110000111100011001111121122222111212221111211212221112211212222112211212122112221122211121211111111111111111111", "positions_angstrom": [[9.02, 7.674, 5.945], [2.449, 10.144, 16.697], [1.811, 9.446, 9.518], [6.569, 7.898, 8.555], [5.704, 0.952, 7.596], [3.745, 9.29, 16.318], [8.479, 7.828, 10.321], [2.411, 1.388, 10.049], [7.184, 9.766, 6.007], [5.627, 4.313, 5.379], [6.888, 3.154, 7.264], [9.481, 3.819, 12.692], [9.786, 10.264, 5.904], [10.114, 6.482, 6.283], [3.222, 9.884, 6.225], [6.782, 3.162, 5.635], [9.946, 9.004, 12.128], [7.652, 8.196, 13.891], [4.653, 4.762, 6.644], [9.652, 3.538, 5.919], [5.571, 6.03, 10.214], [0.555, 7.353, 10.208], [3.261, 10.345, 7.777], [5.629, 2.534, 9.677], [5.863, 5.357, 11.659], [1.962, 7.852, 9.635], [2.461, 9.976, 12.048], [9.834, 7.676, 11.202], [9.175, 4.836, 8.541], [6.327, 1.685, 5.145], [5.993, 0.391, 6.073], [7.208, 10.041, 10.142], [3.157, 8.471, 12.285], [0.166, 2.249, 5.778], [3.303, 5.57, 6.22], [9.598, 4.472, 10.081], [5.41, 5.811, 7.61], [2.508, 6.942, 6.637], [4.606, 8.751, 12.878], [5.51, 2.369, 11.301], [7.728, 8.831, 9.257], [2.224, 7.022, 8.23], [3.272, 8.268, 6.145], [9.987, 6.098, 7.875], [8.67, 9.215, 6.435], [1.891, 0.118, 5.604], [2.032, 7.927, 13.417], [4.352, 3.371, 7.481], [7.442, 5.052, 11.698], [10.084, 5.055, 5.473], [0.534, 0.724, 6.307], [9.692, 6.309, 12.051], [1.067, 7.062, 5.926], [1.596, 1.637, 12.685], [1.627, 4.568, 14.415], [8.748, 9.251, 8.057], [8.274, 3.358, 5.064], [9.363, 3.619, 7.503], [5.638, 2.512, 8.07], [5.122, 3.877, 11.85], [5.944, 1.42, 16.171], [6.757, 1.742, 12.038], [9.048, 4.882, 11.593], [4.597, 10.316, 5.505], [0.81, 0.624, 7.937], [6.348, 6.304, 8.81], [2.682, 1.058, 11.641], [8.696, 7.968, 15.125], [2.168, 0.381, 8.826], [7.698, 5.417, 8.805], [1.431, 10.486, 15.52], [3.048, 7.653, 10.868], [0.289, 7.7, 18.33], [1.397, 6.46, 19.344], [1.315, 7.084, 16.724], [2.124, 0.734, 23.504], [2.143, 10.226, 19.847], [9.074, 8.864, 18.318], [3.873, 7.133, 23.935], [3.873, 9.94, 23.876], [7.372, 9.942, 23.884], [7.375, 1.884, 23.934], [3.874, 4.691, 23.881], [7.369, 8.826, 20.269], [7.424, 3.554, 20.266], [5.69, 3.502, 18.346], [9.114, 4.737, 21.928], [5.198, 6.091, 12.914], [9.122, 7.459, 22.12], [9.123, 0.737, 23.506], [5.622, 9.985, 21.922], [3.807, 8.89, 20.204], [3.942, 5.997, 19.777], [5.601, 10.049, 19.757], [5.704, 1.0, 17.802], [2.124, 5.985, 23.508], [5.761, 8.762, 18.264], [9.484, 0.91, 13.773], [9.113, 9.986, 21.922], [5.934, 6.155, 18.035], [7.372, 4.693, 23.889], [5.623, 4.737, 21.927], [5.625, 0.736, 23.508], [7.379, 6.132, 20.097], [9.012, 4.884, 19.833], [9.432, 9.39, 15.453], [3.873, 1.881, 23.934], [0.374, 3.322, 22.408], [1.529, 6.498, 14.855], [2.283, 4.806, 19.867], [2.121, 4.733, 21.926], [2.476, 3.7, 18.149], [3.876, 8.571, 22.405], [2.124, 2.206, 22.116], [5.624, 7.458, 22.123], [2.121, 9.982, 21.921], [5.671, 5.005, 19.753], [7.384, 2.294, 18.545], [0.371, 9.941, 23.874], [0.374, 7.133, 23.934], [3.923, 0.879, 19.82], [0.39, 8.852, 20.227], [0.374, 8.57, 22.404], [2.57, 1.027, 17.632], [7.374, 3.327, 22.411], [9.149, 10.238, 19.747], [7.375, 7.135, 23.936], [3.874, 3.322, 22.408], [0.356, 3.871, 20.154], [8.771, 0.849, 15.673], [0.375, 1.882, 23.933], [9.122, 5.987, 23.511], [5.626, 2.209, 22.122], [0.437, 0.873, 19.72], [7.387, 7.542, 18.532], [5.625, 5.986, 23.512], [9.124, 2.21, 22.12], [0.372, 4.691, 23.879], [9.806, 6.766, 14.933], [4.004, 2.359, 18.437], [3.939, 3.476, 20.265], [2.124, 7.456, 22.118], [3.533, 6.328, 15.395], [7.373, 8.576, 22.408], [7.706, 7.433, 16.349], [5.477, 7.67, 14.703], [4.328, 4.276, 14.409], [9.953, 2.561, 15.783], [0.322, 2.901, 13.834], [0.442, 2.444, 17.917], [0.684, 10.024, 13.56], [1.807, 9.246, 18.033], [4.618, 2.232, 15.804], [6.738, 0.293, 15.29], [4.195, 1.534, 11.844], [8.142, 4.93, 16.043], [8.841, 3.713, 18.176], [7.331, 0.825, 19.92], [8.939, 0.966, 17.861], [7.282, 2.416, 16.35], [9.267, 6.293, 18.367], [7.596, 10.172, 12.342], [3.77, 7.374, 17.86], [6.224, 5.139, 15.2]]}, "structure_after_r2SCAN": {"cell_angstrom": [10.5, 10.5, 29.0], "elements": "O Si O O O O O O O O O O O Si Si Si O O Si Si O O O O Si Si O Si Si O Si O Si O O O O Si O Si Si O O O Si O O O O O Si O O O O O O O Si O Si O Si O O Si Si Si Si O O O Hf O O Hf Hf O O O O O O O O O O O O Hf O O O Hf O Hf O O O O O O Hf O Hf O O Hf Hf Hf O O Hf O O O Hf Hf O O O O Hf O Hf Hf O Hf O Hf O Hf O O Hf Hf O O O Hf O O O Hf O La La O Lu La Lu O O O O La O O O O O La La O", "tags": "01100111000100001100110111110001100100111000001010010110000111100011001111121122222111212221111211212221112211212222112211212122112221122211121211111111111111111111", "positions_angstrom": [[9.02, 7.674, 5.945], [2.952, 10.12, 16.375], [1.775, 9.464, 9.531], [6.569, 7.898, 8.555], [5.704, 0.952, 7.596], [4.245, 9.307, 15.913], [8.566, 7.935, 10.302], [2.604, 1.41, 9.97], [7.184, 9.766, 6.007], [5.627, 4.313, 5.379], [6.888, 3.154, 7.264], [9.489, 3.989, 12.828], [9.786, 10.264, 5.904], [10.114, 6.482, 6.283], [3.222, 9.884, 6.225], [6.782, 3.162, 5.635], [10.192, 9.026, 12.015], [8.014, 8.117, 13.612], [4.653, 4.762, 6.644], [9.652, 3.538, 5.919], [5.548, 5.992, 10.178], [0.704, 7.28, 10.231], [3.261, 10.345, 7.777], [5.779, 2.602, 9.654], [5.881, 5.337, 11.604], [2.051, 7.875, 9.61], [2.812, 9.973, 11.902], [9.944, 7.7, 11.129], [9.175, 4.836, 8.541], [6.327, 1.685, 5.145], [5.993, 0.391, 6.073], [7.162, 10.071, 10.083], [3.559, 8.491, 12.087], [0.166, 2.249, 5.778], [3.303, 5.57, 6.22], [9.597, 4.441, 10.092], [5.41, 5.811, 7.61], [2.508, 6.942, 6.637], [5.042, 8.773, 12.598], [5.779, 2.372, 11.256], [7.716, 8.851, 9.236], [2.224, 7.022, 8.23], [3.272, 8.268, 6.145], [9.987, 6.098, 7.875], [8.67, 9.215, 6.435], [1.891, 0.118, 5.604], [2.475, 7.941, 13.237], [4.352, 3.371, 7.481], [7.468, 5.12, 11.662], [10.084, 5.055, 5.473], [0.534, 0.724, 6.307], [9.718, 6.35, 11.968], [1.067, 7.062, 5.926], [1.966, 1.649, 12.56], [2.005, 4.546, 14.153], [8.748, 9.251, 8.057], [8.274, 3.358, 5.064], [9.363, 3.619, 7.503], [5.638, 2.512, 8.07], [5.25, 3.821, 11.85], [6.442, 1.323, 15.873], [7.09, 1.852, 11.953], [9.065, 4.928, 11.588], [4.597, 10.316, 5.505], [0.81, 0.624, 7.937], [6.348, 6.304, 8.81], [3.015, 1.044, 11.516], [9.143, 7.916, 14.772], [2.168, 0.381, 8.826], [7.698, 5.417, 8.805], [1.827, 10.527, 15.317], [3.289, 7.708, 10.679], [0.84, 7.708, 18.014], [2.102, 6.452, 18.872], [1.725, 7.232, 16.341], [2.739, 0.714, 23.097], [2.768, 10.269, 19.459], [9.637, 8.873, 17.914], [4.488, 7.113, 23.529], [4.488, 9.92, 23.47], [7.986, 9.922, 23.478], [7.989, 1.863, 23.528], [4.488, 4.67, 23.475], [7.971, 8.8, 19.873], [8.027, 3.52, 19.879], [6.286, 3.462, 17.961], [9.728, 4.717, 21.521], [5.143, 6.088, 12.801], [9.737, 7.438, 21.714], [9.737, 0.716, 23.1], [6.236, 9.965, 21.516], [4.409, 8.881, 19.8], [4.54, 5.962, 19.486], [6.218, 10.041, 19.355], [6.32, 0.921, 17.502], [2.738, 5.964, 23.102], [6.348, 8.747, 17.871], [9.89, 0.979, 13.475], [9.727, 9.965, 21.516], [6.448, 6.145, 17.686], [7.986, 4.672, 23.483], [6.237, 4.716, 21.521], [6.239, 0.715, 23.101], [7.962, 6.088, 19.71], [9.6, 4.851, 19.422], [9.858, 9.368, 15.033], [4.488, 1.861, 23.528], [0.989, 3.301, 22.002], [1.956, 6.496, 14.572], [2.881, 4.772, 19.459], [2.736, 4.712, 21.519], [3.089, 3.69, 17.709], [4.49, 8.55, 21.999], [2.739, 2.186, 21.71], [6.238, 7.438, 21.716], [2.735, 9.961, 21.514], [6.259, 4.976, 19.356], [7.979, 2.286, 18.182], [0.986, 9.92, 23.467], [0.989, 7.113, 23.528], [4.544, 0.877, 19.464], [0.969, 8.832, 19.856], [0.989, 8.55, 21.998], [3.131, 0.972, 17.353], [7.988, 3.306, 22.005], [9.74, 10.223, 19.359], [7.99, 7.114, 23.53], [4.489, 3.301, 22.001], [0.961, 3.855, 19.73], [9.244, 0.83, 15.371], [0.99, 1.861, 23.527], [9.737, 5.967, 23.105], [6.24, 2.188, 21.716], [1.023, 0.858, 19.331], [7.955, 7.496, 18.144], [6.239, 5.966, 23.106], [9.738, 2.189, 21.714], [0.987, 4.671, 23.473], [10.279, 6.746, 14.571], [4.594, 2.332, 18.035], [4.522, 3.449, 19.862], [2.738, 7.435, 21.712], [3.92, 6.262, 15.282], [7.988, 8.555, 22.002], [8.227, 7.349, 16.024], [5.855, 7.628, 14.475], [4.592, 4.227, 14.358], [10.421, 2.573, 15.459], [0.628, 2.964, 13.516], [1.027, 2.424, 17.511], [1.03, 10.018, 13.362], [2.401, 9.22, 17.717], [5.079, 2.145, 15.671], [7.189, 0.212, 14.948], [4.547, 1.407, 11.724], [8.616, 4.808, 15.442], [9.402, 3.711, 17.756], [7.948, 0.816, 19.567], [9.515, 0.957, 17.494], [7.771, 2.343, 15.969], [9.877, 6.305, 18.073], [7.833, 10.188, 12.209], [4.288, 7.389, 17.635], [6.633, 5.12, 14.828]]}, "run_times": ["melt and quench of 2 cells with the learned potential PET-MAD, 64 runs (164 atoms): 2,238 to 6,788 s each on 4 vCPUs (AMD EPYC, Intel Xeon).", "r²SCAN relaxation, 128 runs (164 atoms): 142 to 1,430 s each on 16 vCPUs (AMD EPYC, Intel Xeon).", "HSE06 single point, 4 runs (164 atoms): 454 to 847 s each on 16 vCPUs (AMD EPYC, Intel Xeon)."]}